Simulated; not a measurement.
{"material": "TiNi on Ge(111)", "family": "metallic compounds on silicon and germanium", "design": {"semiconductor": "Ge", "face": "(111)", "contact": "TiNi"}, "name": "TiNi on Ge(111)", "semiconductor": "Ge", "semiconductor_face": "(111)", "contact": "TiNi", "contact_structure": "relaxed from COD 9010010", "contact_space_group": "P2_1/m", "spin": "none, so any magnetic order is left out", "terminating_element": null, "segregated_element": null, "method": "Periodic cells of alternating semiconductor and contact, each with two interfaces and its own orientation of the contact, which takes the strain. The learned potential PET-MAD chose each cell's endings and arrangement. Our DFT code then relaxed all but the semiconductor's middle in r²SCAN (PAW, 480 eV). A barrier joins r²SCAN's Fermi level to the bulk's HSE06 band edges through the electrostatic potential in that middle, with spin–orbit coupling in the valence edge. It and the interface energy are means of the cell's two interfaces. The interface energy is against the bulk semiconductor and the strained contact, whose strain energy is the learned potential's, at the chemical potentials given, which are in the middle of any range that is left free, and against the pure element for any added atoms. That with no reservoir has each cell at the potentials that favour it least, of those that the two crystals allow. A relaxation has settled once its forces are under 0.12 eV/Å and the next step promises under 0.03 eV, or once they are under 0.35 eV/Å and two steps have gained under 0.03 eV.", "check_against_measurements": {"summary": "This method failed its comparison with measurements on such contacts. Against published barriers of 12 compound contacts on Si and Ge, half of them sputtered nitrides and most with one reading, it was 0.30 eV off (root mean square). The difference between two contacts was 0.36 eV off, which is worse than the 0.26 eV of predicting none, and had the right sign in only 7 of 18 pairs that differ by 0.2 eV or more. Three of the nitrides, including the worst miss, had an amorphous layer at the interface, which the calculation lacks, but it fails without them too. SiGe and interface energies are unchecked. So these values are this method's, and aren't known to be a real contact's.", "properties": {}}, "known_limit": "In the comparison with measurements, six of the seven contacts on Ge whose electron barriers were calculated under 0.35 eV measure 0.49 to 0.60 eV. So a low calculated electron barrier on Ge, or a high one for holes, is probably not a real contact's.", "notes": ["every interface is clean and at 0 K; the search lets the outer 3 to 4 Å of each crystal mix, which for a reactive metal can take up most or all of the contact, as that may be only 11 Å thick", "the search is short and can miss the lowest arrangement, and the barriers have no image lowering or band bending", "the k-mesh is shifted to leave out the zone's centre, so states at a band's very edge aren't sampled; a negative barrier means that the Fermi level lies in the band, and its size is rough", "VASP supplied the band edges' small steps from the k-mesh to the true extrema, and the spin–orbit shift"], "caution": "Some of these results are doubtful; see the notes after them.", "electron_barrier_eV": 0.44, "hole_barrier_eV": 0.22, "hse06_band_gap_eV": 0.65, "interface_energy_J_per_m2": 0.04, "interface_energy_with_no_reservoir_J_per_m2": 0.15, "values_are": "means over the cells", "cells_without_a_result": 0, "barrier_standard_error_eV": 0.11, "barrier_standard_error_is": "from the difference between a cell's two interfaces", "chemical_potentials_against_the_elements_eV": {"Ge": 0.0, "Ti": -0.41, "Ni": -0.41}, "cells": [{"contact_face": "(10-1)", "contact_strains_percent": [1.0, -5.5], "area_angstrom2": 111.6, "formula": "Ge118Ni48Ti55", "electron_barrier_eV": 0.4, "hole_barrier_eV": 0.25, "interface_energy_J_per_m2": -0.06, "rough_electron_barriers_at_the_semiconductors_upper_and_lower_faces_from_the_field_in_its_middle_eV": [0.1, 0.71], "depth_of_the_deepest_atom_whose_bonding_differs_from_the_bulks_angstrom": 4.2, "k_mesh": [4, 2, 1], "largest_force_eV_per_angstrom": 0.077, "relaxation_settled": true, "thickest_mixed_layer_angstrom": 3.1, "contact_atoms": 103, "contact_atoms_over_3.6_angstrom_from_the_semiconductors": 40, "structure_from_the_learned_potential": {"lattice_angstrom": [[8.027, 0.0, 0.0], [0.0, 13.902, 0.0], [-3.134, 5.386, 35.809]], "species": ["Ti", "Ti", "Ti", "Ti", "Ti", "Ti", "Ni", "Ni", "Ni", "Ni", "Ni", "Ni", "Ni", "Ni", "Ni", "Ni", "Ni", "Ni", "Ge", "Ge", "Ge", "Ti", "Ti", "Ti", "Ti", "Ge", "Ti", "Ti", "Ti", "Ti", "Ti", "Ge", "Ge", "Ti", "Ge", "Ge", "Ni", "Ge", "Ti", "Ge", "Ge", "Ti", "Ge", "Ge", "Ge", "Ge", "Ge", "Ge", "Ge", "Ge", "Ge", "Ge", "Ge", "Ge", "Ge", "Ge", "Ge", "Ge", "Ge", "Ge", "Ge", "Ge", "Ge", "Ge", "Ge", "Ge", "Ge", "Ge", "Ge", "Ge", "Ge", "Ge", "Ge", "Ge", "Ge", "Ge", "Ge", "Ge", "Ge", "Ge", "Ge", "Ge", "Ge", "Ge", "Ge", "Ge", "Ge", "Ge", "Ge", "Ge", "Ge", "Ge", "Ge", "Ge", "Ge", "Ge", "Ge", "Ge", "Ge", "Ge", "Ge", "Ge", "Ge", "Ge", "Ge", "Ge", "Ge", "Ge", "Ge", "Ge", "Ge", "Ge", "Ge", "Ge", "Ge", "Ge", "Ge", "Ge", "Ge", "Ge", "Ge", "Ge", "Ge", "Ge", "Ge", "Ge", "Ge", "Ge", "Ge", "Ge", "Ge", "Ge", "Ge", "Ge", "Ge", "Ge", "Ge", "Ge", "Ge", "Ge", "Ge", "Ti", "Ti", "Ti", "Ge", "Ti", "Ti", "Ge", "Ge", "Ge", "Ge", "Ti", "Ti", "Ni", "Ni", "Ge", "Ge", "Ge", "Ni", "Ni", "Ni", "Ni", "Ni", "Ni", "Ni", "Ni", "Ni", "Ti", "Ti", "Ti", "Ti", "Ti", "Ti", "Ti", "Ti", "Ti", "Ti", "Ti", "Ti", "Ni", "Ni", "Ni", "Ni", "Ni", "Ni", "Ni", "Ni", "Ni", "Ni", "Ni", "Ni", "Ti", "Ti", "Ti", "Ti", "Ti", "Ti", "Ti", "Ti", "Ti", "Ti", "Ti", "Ti", "Ni", "Ni", "Ni", "Ni", "Ni", "Ni", "Ni", "Ni", "Ni", "Ni", "Ni", "Ni", "Ti", "Ti", "Ti", "Ti", "Ti", "Ti"], "cartesian_positions_angstrom": [[3.379, 11.26, -15.736], [2.987, 6.409, -15.733], [2.891, 1.74, -15.918], [7.339, 1.925, -15.862], [6.892, 11.171, -15.567], [7.375, 6.487, -15.621], [2.997, 9.066, -14.987], [7.239, 4.197, -14.96], [7.268, 8.865, -14.843], [3.178, 4.043, -14.888], [7.099, 13.594, -15.013], [5.079, 1.19, -14.882], [1.163, 10.651, -14.665], [5.202, 5.825, -14.663], [2.976, 13.435, -14.438], [1.212, 5.561, -14.16], [1.037, 0.997, -14.198], [5.181, 9.975, -13.841], [5.147, 12.599, -13.958], [5.358, 3.318, -13.807], [3.909, 7.665, -13.533], [1.176, 3.234, -13.391], [1.219, 7.982, -13.213], [0.664, 12.723, -13.246], [2.992, 10.741, -13.0], [7.62, 10.252, -12.9], [6.307, 7.839, -12.832], [3.479, 1.641, -12.951], [6.72, 1.11, -12.862], [3.747, 5.131, -12.751], [7.072, 5.085, -12.657], [2.965, 13.068, -11.968], [1.492, 5.605, -11.693], [5.762, 11.621, -11.596], [4.67, 9.331, -11.308], [7.723, 2.972, -11.27], [3.456, 7.289, -11.179], [2.718, 3.351, -11.094], [5.295, 3.22, -11.116], [2.105, 9.354, -10.984], [7.496, 13.275, -10.946], [1.322, 1.106, -11.049], [4.864, 0.407, -10.906], [5.381, 5.914, -10.896], [7.797, 7.192, -10.84], [5.998, 10.511, -8.94], [4.011, 6.939, -8.788], [2.026, 3.51, -8.657], [1.991, 10.343, -8.667], [6.008, 3.47, -8.651], [4.165, 0.03, -8.557], [0.072, 13.882, -8.591], [7.979, 7.001, -8.428], [2.106, 1.186, -7.836], [4.036, 11.557, -7.856], [8.007, 11.531, -7.826], [5.934, 8.221, -7.824], [4.039, 4.661, -7.769], [7.983, 4.622, -7.795], [2.038, 8.082, -7.745], [6.134, 1.204, -7.718], [6.02, 8.11, -5.325], [2.007, 8.11, -5.325], [8.027, 11.585, -5.325], [6.02, 1.158, -5.325], [4.013, 11.585, -5.325], [2.007, 1.158, -5.325], [8.027, 4.634, -5.325], [4.013, 4.634, -5.325], [0.0, 9.268, -4.506], [4.013, 9.268, -4.506], [2.007, 12.744, -4.506], [0.0, 2.317, -4.506], [6.02, 12.744, -4.506], [4.013, 2.317, -4.506], [2.007, 5.793, -4.506], [6.02, 5.793, -4.506], [8.027, 9.268, -2.048], [4.013, 9.268, -2.048], [2.007, 12.744, -2.048], [8.027, 2.317, -2.048], [6.02, 12.744, -2.048], [4.013, 2.317, -2.048], [2.007, 5.793, -2.048], [6.02, 5.793, -2.048], [2.007, 10.427, -1.229], [6.02, 10.427, -1.229], [4.013, 13.902, -1.229], [2.007, 3.476, -1.229], [0.0, 13.902, -1.229], [6.02, 3.476, -1.229], [4.013, 6.951, -1.229], [0.0, 6.951, -1.229], [2.007, 10.427, 1.229], [6.02, 10.427, 1.229], [4.013, 13.902, 1.229], [2.007, 3.476, 1.229], [8.027, 13.902, 1.229], [6.02, 3.476, 1.229], [4.013, 6.951, 1.229], [8.027, 6.951, 1.229], [4.013, 11.585, 2.048], [0.0, 11.585, 2.048], [6.02, 1.158, 2.048], [4.013, 4.634, 2.048], [2.007, 1.158, 2.048], [0.0, 4.634, 2.048], [6.02, 8.11, 2.048], [2.007, 8.11, 2.048], [4.013, 11.585, 4.506], [8.027, 11.585, 4.506], [6.02, 1.158, 4.506], [4.013, 4.634, 4.506], [2.007, 1.158, 4.506], [8.027, 4.634, 4.506], [6.02, 8.11, 4.506], [2.007, 8.11, 4.506], [6.02, 12.744, 5.325], [2.007, 12.744, 5.325], [0.0, 2.317, 5.325], [6.02, 5.793, 5.325], [4.013, 2.317, 5.325], [2.007, 5.793, 5.325], [0.0, 9.268, 5.325], [4.013, 9.268, 5.325], [0.06, 2.274, 7.727], [3.942, 2.274, 7.729], [2.001, 12.812, 7.754], [6.013, 12.831, 7.751], [6.016, 5.749, 7.772], [2.003, 5.787, 7.824], [4.039, 9.197, 7.854], [7.986, 9.196, 7.855], [1.998, 10.482, 8.616], [6.013, 10.51, 8.649], [6.014, 3.397, 8.671], [4.002, 13.875, 8.713], [-0.004, 13.874, 8.713], [2.001, 3.558, 8.873], [3.995, 6.893, 8.879], [0.006, 6.89, 8.88], [-0.023, 2.439, 10.314], [4.037, 2.447, 10.32], [6.016, 5.496, 10.368], [2.004, 7.534, 10.577], [3.833, 9.491, 10.703], [0.183, 9.488, 10.706], [6.022, 11.382, 11.021], [2.012, 11.446, 11.038], [6.02, 1.17, 11.427], [2.008, 1.165, 11.425], [4.015, 13.355, 11.26], [8.028, 13.36, 11.262], [4.091, 6.949, 11.362], [7.944, 6.94, 11.355], [3.971, 4.611, 11.836], [0.028, 4.597, 11.833], [6.019, 8.201, 11.873], [2.005, 3.396, 12.518], [6.009, 3.435, 12.466], [-0.005, 11.233, 12.506], [4.025, 11.225, 12.512], [-0.001, 1.824, 12.795], [4.009, 1.81, 12.796], [2.012, 12.937, 12.903], [2.005, 8.23, 12.68], [6.024, 12.935, 12.869], [1.989, 5.912, 13.296], [6.026, 5.85, 13.349], [6.034, 10.512, 13.637], [1.993, 10.46, 13.656], [6.024, 1.31, 14.067], [1.998, 1.271, 14.079], [7.908, 8.31, 13.846], [4.125, 8.345, 13.847], [4.038, 13.055, 14.392], [-0.018, 13.039, 14.387], [4.002, 3.737, 14.436], [0.004, 3.757, 14.444], [0.008, 10.658, 15.231], [-0.001, 1.417, 15.546], [-0.013, 6.144, 15.061], [4.015, 10.692, 15.154], [4.012, 1.436, 15.54], [4.0, 6.162, 14.99], [2.006, 7.757, 15.179], [2.016, 12.261, 15.513], [2.01, 2.988, 15.847], [6.001, 7.653, 15.4], [6.02, 12.223, 15.597], [6.004, 2.97, 15.87], [2.064, 10.016, 16.535], [2.034, 0.622, 16.809], [2.026, 5.429, 16.304], [5.973, 9.914, 16.504], [6.002, 0.618, 16.779], [5.958, 5.406, 16.378], [0.074, 7.885, 16.886], [0.071, 12.437, 17.195], [-0.041, 3.267, 17.305], [3.924, 7.82, 16.918], [3.971, 12.393, 17.231], [4.037, 3.277, 17.375], [0.02, 10.164, 18.035], [0.033, 0.881, 18.271], [-0.057, 5.659, 17.837], [4.033, 10.102, 18.19], [3.988, 0.884, 18.33], [4.019, 5.628, 18.084], [1.97, 7.103, 18.341], [2.026, 11.667, 18.602], [2.021, 2.428, 18.46], [6.009, 7.237, 18.14], [6.044, 11.717, 18.296], [6.009, 2.44, 18.628], [1.97, 9.311, 19.373], [2.039, 13.927, 19.724], [1.89, 4.857, 19.229], [6.104, 9.48, 19.428], [6.016, 14.007, 19.501], [6.043, 4.786, 19.45]]}, "structure_relaxed_in_r2scan": {"lattice_angstrom": [[8.027, 0.0, 0.0], [0.0, 13.902, 0.0], [-3.126, 5.471, 35.78]], "species": ["Ti", "Ti", "Ti", "Ti", "Ti", "Ti", "Ni", "Ni", "Ni", "Ni", "Ni", "Ni", "Ni", "Ni", "Ni", "Ni", "Ni", "Ni", "Ge", "Ge", "Ge", "Ti", "Ti", "Ti", "Ti", "Ge", "Ti", "Ti", "Ti", "Ti", "Ti", "Ge", "Ge", "Ti", "Ge", "Ge", "Ni", "Ge", "Ti", "Ge", "Ge", "Ti", "Ge", "Ge", "Ge", "Ge", "Ge", "Ge", "Ge", "Ge", "Ge", "Ge", "Ge", "Ge", "Ge", "Ge", "Ge", "Ge", "Ge", "Ge", "Ge", "Ge", "Ge", "Ge", "Ge", "Ge", "Ge", "Ge", "Ge", "Ge", "Ge", "Ge", "Ge", "Ge", "Ge", "Ge", "Ge", "Ge", "Ge", "Ge", "Ge", "Ge", "Ge", "Ge", "Ge", "Ge", "Ge", "Ge", "Ge", "Ge", "Ge", "Ge", "Ge", "Ge", "Ge", "Ge", "Ge", "Ge", "Ge", "Ge", "Ge", "Ge", "Ge", "Ge", "Ge", "Ge", "Ge", "Ge", "Ge", "Ge", "Ge", "Ge", "Ge", "Ge", "Ge", "Ge", "Ge", "Ge", "Ge", "Ge", "Ge", "Ge", "Ge", "Ge", "Ge", "Ge", "Ge", "Ge", "Ge", "Ge", "Ge", "Ge", "Ge", "Ge", "Ge", "Ge", "Ge", "Ge", "Ge", "Ge", "Ge", "Ti", "Ti", "Ti", "Ge", "Ti", "Ti", "Ge", "Ge", "Ge", "Ge", "Ti", "Ti", "Ni", "Ni", "Ge", "Ge", "Ge", "Ni", "Ni", "Ni", "Ni", "Ni", "Ni", "Ni", "Ni", "Ni", "Ti", "Ti", "Ti", "Ti", "Ti", "Ti", "Ti", "Ti", "Ti", "Ti", "Ti", "Ti", "Ni", "Ni", "Ni", "Ni", "Ni", "Ni", "Ni", "Ni", "Ni", "Ni", "Ni", "Ni", "Ti", "Ti", "Ti", "Ti", "Ti", "Ti", "Ti", "Ti", "Ti", "Ti", "Ti", "Ti", "Ni", "Ni", "Ni", "Ni", "Ni", "Ni", "Ni", "Ni", "Ni", "Ni", "Ni", "Ni", "Ti", "Ti", "Ti", "Ti", "Ti", "Ti"], "cartesian_positions_angstrom": [[3.407, 11.259, -15.733], [2.994, 6.376, -15.756], [2.853, 1.731, -15.931], [7.361, 1.923, -15.881], [6.866, 11.183, -15.598], [7.4, 6.501, -15.638], [2.995, 9.095, -14.947], [7.246, 4.213, -14.97], [7.294, 8.882, -14.893], [3.183, 4.024, -14.878], [7.107, 13.622, -15.021], [5.055, 1.223, -14.905], [1.191, 10.749, -14.669], [5.224, 5.851, -14.679], [2.906, 13.361, -14.416], [1.205, 5.599, -14.188], [1.049, 1.031, -14.167], [5.194, 10.006, -13.877], [5.137, 12.639, -13.96], [5.39, 3.306, -13.782], [3.857, 7.631, -13.527], [1.157, 3.3, -13.455], [1.17, 8.105, -13.158], [0.625, 12.732, -13.254], [3.043, 10.722, -13.002], [7.557, 10.29, -12.958], [6.297, 7.846, -12.914], [3.422, 1.562, -13.004], [6.664, 1.002, -12.86], [3.788, 5.134, -12.738], [7.095, 5.136, -12.657], [2.92, 13.029, -11.926], [1.509, 5.643, -11.74], [5.738, 11.664, -11.61], [4.735, 9.305, -11.259], [7.753, 2.963, -11.319], [3.48, 7.28, -11.152], [2.713, 3.341, -11.149], [5.315, 3.117, -11.124], [2.143, 9.338, -10.959], [7.524, 13.245, -10.904], [1.399, 1.115, -10.902], [4.847, 0.383, -10.889], [5.386, 5.852, -10.857], [7.793, 7.199, -10.865], [5.992, 10.515, -8.92], [4.016, 6.933, -8.766], [2.02, 3.504, -8.686], [2.008, 10.349, -8.673], [6.004, 3.483, -8.676], [4.14, 0.009, -8.553], [0.019, 13.866, -8.556], [7.976, 7.018, -8.453], [2.076, 1.177, -7.839], [4.034, 11.55, -7.833], [8.005, 11.508, -7.816], [5.934, 8.227, -7.817], [4.04, 4.646, -7.764], [7.978, 4.638, -7.811], [2.038, 8.084, -7.75], [6.091, 1.221, -7.715], [6.02, 8.11, -5.325], [2.007, 8.11, -5.325], [8.027, 11.585, -5.325], [6.02, 1.158, -5.325], [4.013, 11.585, -5.325], [2.007, 1.158, -5.325], [8.027, 4.634, -5.325], [4.013, 4.634, -5.325], [0.0, 9.268, -4.506], [4.013, 9.268, -4.506], [2.007, 12.744, -4.506], [0.0, 2.317, -4.506], [6.02, 12.744, -4.506], [4.013, 2.317, -4.506], [2.007, 5.793, -4.506], [6.02, 5.793, -4.506], [8.027, 9.268, -2.048], [4.013, 9.268, -2.048], [2.007, 12.744, -2.048], [8.027, 2.317, -2.048], [6.02, 12.744, -2.048], [4.013, 2.317, -2.048], [2.007, 5.793, -2.048], [6.02, 5.793, -2.048], [2.007, 10.427, -1.229], [6.02, 10.427, -1.229], [4.013, 13.902, -1.229], [2.007, 3.476, -1.229], [0.0, 13.902, -1.229], [6.02, 3.476, -1.229], [4.013, 6.951, -1.229], [0.0, 6.951, -1.229], [2.007, 10.427, 1.229], [6.02, 10.427, 1.229], [4.013, 13.902, 1.229], [2.007, 3.476, 1.229], [8.027, 13.902, 1.229], [6.02, 3.476, 1.229], [4.013, 6.951, 1.229], [8.027, 6.951, 1.229], [4.013, 11.585, 2.048], [0.0, 11.585, 2.048], [6.02, 1.158, 2.048], [4.013, 4.634, 2.048], [2.007, 1.158, 2.048], [0.0, 4.634, 2.048], [6.02, 8.11, 2.048], [2.007, 8.11, 2.048], [4.013, 11.585, 4.506], [8.027, 11.585, 4.506], [6.02, 1.158, 4.506], [4.013, 4.634, 4.506], [2.007, 1.158, 4.506], [8.027, 4.634, 4.506], [6.02, 8.11, 4.506], [2.007, 8.11, 4.506], [6.02, 12.744, 5.325], [2.007, 12.744, 5.325], [0.0, 2.317, 5.325], [6.02, 5.793, 5.325], [4.013, 2.317, 5.325], [2.007, 5.793, 5.325], [0.0, 9.268, 5.325], [4.013, 9.268, 5.325], [0.085, 2.292, 7.728], [3.923, 2.291, 7.728], [2.004, 12.825, 7.751], [6.016, 12.864, 7.741], [6.017, 5.78, 7.779], [2.004, 5.806, 7.84], [4.048, 9.213, 7.859], [7.986, 9.213, 7.858], [2.002, 10.484, 8.634], [6.018, 10.55, 8.634], [6.016, 3.415, 8.631], [4.006, 13.878, 8.737], [0.001, 13.877, 8.735], [2.004, 3.556, 8.876], [4.01, 6.914, 8.918], [-0.004, 6.913, 8.916], [-0.078, 2.432, 10.354], [4.084, 2.441, 10.356], [6.012, 5.399, 10.408], [2.001, 7.408, 10.675], [3.769, 9.378, 10.734], [0.232, 9.377, 10.734], [6.017, 11.273, 11.025], [2.003, 11.414, 11.03], [6.015, 1.141, 11.44], [2.003, 1.219, 11.432], [3.972, 13.387, 11.288], [8.06, 13.39, 11.286], [4.128, 6.884, 11.368], [7.902, 6.874, 11.363], [3.977, 4.565, 11.867], [0.028, 4.554, 11.854], [6.018, 8.196, 11.87], [2.003, 3.385, 12.634], [6.014, 3.394, 12.482], [-0.018, 11.185, 12.429], [4.027, 11.177, 12.42], [-0.003, 1.813, 12.802], [4.008, 1.809, 12.801], [2.003, 12.894, 12.873], [2.001, 8.189, 12.735], [6.018, 12.899, 12.771], [1.986, 5.856, 13.352], [6.021, 5.806, 13.372], [6.031, 10.467, 13.623], [1.99, 10.428, 13.638], [6.022, 1.262, 14.079], [1.998, 1.189, 14.084], [7.896, 8.304, 13.888], [4.126, 8.34, 13.892], [4.05, 13.038, 14.339], [-0.037, 13.016, 14.333], [4.028, 3.698, 14.424], [-0.029, 3.716, 14.427], [0.01, 10.653, 15.199], [0.0, 1.389, 15.559], [-0.017, 6.102, 15.102], [4.009, 10.701, 15.094], [4.011, 1.405, 15.546], [4.004, 6.125, 15.034], [1.998, 7.696, 15.21], [2.012, 12.268, 15.441], [2.015, 2.965, 15.775], [6.003, 7.618, 15.377], [6.019, 12.225, 15.538], [6.006, 2.937, 15.871], [2.084, 10.017, 16.51], [2.036, 0.644, 16.821], [2.024, 5.404, 16.322], [5.946, 9.939, 16.477], [6.002, 0.609, 16.784], [5.97, 5.392, 16.387], [0.064, 7.926, 16.878], [0.11, 12.457, 17.138], [-0.038, 3.281, 17.265], [3.935, 7.86, 16.91], [3.935, 12.403, 17.174], [4.044, 3.282, 17.338], [0.026, 10.226, 18.008], [0.041, 0.928, 18.274], [-0.054, 5.678, 17.843], [4.033, 10.172, 18.225], [4.003, 0.925, 18.332], [4.024, 5.651, 18.072], [1.983, 7.146, 18.29], [2.03, 11.727, 18.584], [2.029, 2.492, 18.413], [6.006, 7.254, 18.084], [6.047, 11.792, 18.202], [6.022, 2.478, 18.608], [1.962, 9.362, 19.362], [2.035, 13.966, 19.724], [1.896, 4.933, 19.223], [6.115, 9.536, 19.38], [6.067, 14.056, 19.529], [6.065, 4.824, 19.432]]}}, {"contact_face": "(10-1)", "contact_strains_percent": [1.0, -5.5], "area_angstrom2": 111.6, "formula": "Ge115Ni54Ti57", "electron_barrier_eV": 0.5, "hole_barrier_eV": 0.16, "interface_energy_J_per_m2": 0.02, "depth_of_the_deepest_atom_whose_bonding_differs_from_the_bulks_angstrom": 4.2, "k_mesh": [4, 2, 1], "largest_force_eV_per_angstrom": 0.116, "relaxation_settled": true, "thickest_mixed_layer_angstrom": 3.3, "contact_atoms": 111, "contact_atoms_over_3.6_angstrom_from_the_semiconductors": 55, "structure_from_the_learned_potential": {"lattice_angstrom": [[8.027, 0.0, 0.0], [0.0, 13.902, 0.0], [4.051, -4.303, 36.34]], "species": ["Ti", "Ti", "Ti", "Ti", "Ti", "Ti", "Ti", "Ti", "Ti", "Ti", "Ti", "Ti", "Ni", "Ni", "Ni", "Ni", "Ni", "Ni", "Ni", "Ni", "Ni", "Ni", "Ni", "Ni", "Ge", "Ge", "Ti", "Ti", "Ti", "Ti", "Ge", "Ge", "Ge", "Ge", "Ge", "Ge", "Ti", "Ti", "Ti", "Ti", "Ge", "Ge", "Ge", "Ge", "Ge", "Ge", "Ge", "Ge", "Ge", "Ge", "Ge", "Ge", "Ge", "Ge", "Ge", "Ge", "Ge", "Ge", "Ge", "Ge", "Ge", "Ge", "Ge", "Ge", "Ge", "Ge", "Ge", "Ge", "Ge", "Ge", "Ge", "Ge", "Ge", "Ge", "Ge", "Ge", "Ge", "Ge", "Ge", "Ge", "Ge", "Ge", "Ge", "Ge", "Ge", "Ge", "Ge", "Ge", "Ge", "Ge", "Ge", "Ge", "Ge", "Ge", "Ge", "Ge", "Ge", "Ge", "Ge", "Ge", "Ge", "Ge", "Ge", "Ge", "Ge", "Ge", "Ge", "Ge", "Ge", "Ge", "Ge", "Ge", "Ge", "Ge", "Ge", "Ge", "Ge", "Ge", "Ge", "Ge", "Ge", "Ge", "Ge", "Ge", "Ge", "Ge", "Ge", "Ge", "Ge", "Ge", "Ge", "Ge", "Ge", "Ge", "Ge", "Ge", "Ti", "Ge", "Ge", "Ge", "Ge", "Ge", "Ge", "Ni", "Ni", "Ti", "Ge", "Ge", "Ge", "Ge", "Ni", "Ni", "Ni", "Ni", "Ti", "Ti", "Ti", "Ti", "Ti", "Ge", "Ti", "Ti", "Ti", "Ti", "Ti", "Ti", "Ni", "Ni", "Ni", "Ni", "Ni", "Ni", "Ni", "Ni", "Ni", "Ni", "Ni", "Ni", "Ti", "Ti", "Ti", "Ti", "Ti", "Ti", "Ti", "Ti", "Ti", "Ti", "Ti", "Ti", "Ni", "Ni", "Ni", "Ni", "Ni", "Ni", "Ni", "Ni", "Ni", "Ni", "Ni", "Ni", "Ti", "Ti", "Ti", "Ti", "Ti", "Ti", "Ti", "Ti", "Ti", "Ti", "Ti", "Ti", "Ni", "Ni", "Ni", "Ni", "Ni", "Ni", "Ni", "Ni", "Ni", "Ni", "Ni", "Ni"], "cartesian_positions_angstrom": [[3.884, 3.985, -14.966], [8.037, 3.994, -14.956], [7.997, 13.439, -14.503], [3.92, 13.402, -14.475], [7.924, 8.604, -14.455], [3.998, 8.613, -14.454], [1.945, 6.156, -13.945], [1.957, 1.704, -14.295], [5.949, 1.564, -14.201], [5.962, 6.232, -13.922], [5.948, 10.817, -13.588], [1.966, 10.868, -13.577], [5.964, 13.246, -13.16], [1.937, 13.403, -13.048], [5.958, 3.806, -13.326], [1.959, 8.377, -12.892], [5.958, 8.46, -12.772], [1.944, 3.768, -12.928], [3.933, 5.077, -12.74], [7.98, 11.853, -12.527], [-0.045, 5.058, -12.715], [3.95, 11.866, -12.427], [3.947, 2.381, -12.951], [7.965, 2.374, -12.936], [-0.004, 9.546, -11.951], [3.916, 9.591, -11.881], [7.72, 0.234, -11.466], [4.218, 0.289, -11.455], [4.272, 7.094, -11.503], [7.634, 7.051, -11.49], [1.95, 5.734, -11.243], [5.977, 2.205, -11.381], [1.942, 1.678, -11.554], [5.867, 12.204, -11.009], [5.95, 5.119, -11.233], [2.186, 12.526, -10.916], [3.594, 3.631, -10.748], [0.316, 3.626, -10.713], [1.923, 8.422, -10.368], [0.087, 11.397, -10.094], [4.023, 7.031, -8.834], [4.013, 13.959, -8.806], [-0.056, 7.047, -8.821], [0.024, 0.085, -8.786], [6.032, 10.506, -8.706], [6.031, 3.436, -8.75], [2.133, 10.503, -8.7], [2.003, 3.446, -8.581], [5.995, 8.168, -7.829], [4.024, 4.736, -7.852], [-0.002, 4.751, -7.846], [4.082, 11.697, -7.788], [6.021, 1.123, -7.791], [2.005, 8.099, -7.751], [2.033, 1.125, -7.768], [8.072, 11.684, -7.657], [6.02, 8.11, -5.325], [2.007, 8.11, -5.325], [8.027, 11.585, -5.325], [6.02, 1.158, -5.325], [4.013, 11.585, -5.325], [2.007, 1.158, -5.325], [8.027, 4.634, -5.325], [4.013, 4.634, -5.325], [0.0, 9.268, -4.506], [4.013, 9.268, -4.506], [2.007, 12.744, -4.506], [0.0, 2.317, -4.506], [6.02, 12.744, -4.506], [4.013, 2.317, -4.506], [2.007, 5.793, -4.506], [6.02, 5.793, -4.506], [8.027, 9.268, -2.048], [4.013, 9.268, -2.048], [2.007, 12.744, -2.048], [8.027, 2.317, -2.048], [6.02, 12.744, -2.048], [4.013, 2.317, -2.048], [2.007, 5.793, -2.048], [6.02, 5.793, -2.048], [2.007, 10.427, -1.229], [6.02, 10.427, -1.229], [4.013, 13.902, -1.229], [2.007, 3.476, -1.229], [0.0, 13.902, -1.229], [6.02, 3.476, -1.229], [4.013, 6.951, -1.229], [0.0, 6.951, -1.229], [2.007, 10.427, 1.229], [6.02, 10.427, 1.229], [4.013, 13.902, 1.229], [2.007, 3.476, 1.229], [8.027, 13.902, 1.229], [6.02, 3.476, 1.229], [4.013, 6.951, 1.229], [8.027, 6.951, 1.229], [4.013, 11.585, 2.048], [0.0, 11.585, 2.048], [6.02, 1.158, 2.048], [4.013, 4.634, 2.048], [2.007, 1.158, 2.048], [0.0, 4.634, 2.048], [6.02, 8.11, 2.048], [2.007, 8.11, 2.048], [4.013, 11.585, 4.506], [8.027, 11.585, 4.506], [6.02, 1.158, 4.506], [4.013, 4.634, 4.506], [2.007, 1.158, 4.506], [8.027, 4.634, 4.506], [6.02, 8.11, 4.506], [2.007, 8.11, 4.506], [6.02, 12.744, 5.325], [2.007, 12.744, 5.325], [0.0, 2.317, 5.325], [6.02, 5.793, 5.325], [4.013, 2.317, 5.325], [2.007, 5.793, 5.325], [0.0, 9.268, 5.325], [4.013, 9.268, 5.325], [1.997, 5.805, 7.722], [0.003, 2.262, 7.737], [4.013, 9.283, 7.744], [-0.003, 9.267, 7.758], [6.03, 5.804, 7.788], [4.0, 2.251, 7.859], [5.998, 12.78, 7.851], [2.017, 12.774, 7.849], [4.0, 6.973, 8.514], [0.018, 6.964, 8.593], [6.017, 10.399, 8.593], [5.968, 3.524, 8.691], [2.004, 10.396, 8.584], [2.042, 3.552, 8.694], [4.003, 13.874, 8.904], [8.024, 13.823, 8.902], [8.013, 2.452, 10.194], [3.232, 6.874, 10.866], [0.684, 6.916, 10.98], [6.021, 9.932, 11.04], [1.991, 10.004, 11.037], [6.013, 3.996, 11.262], [1.968, 3.939, 11.306], [4.001, 13.87, 11.315], [8.01, 13.866, 11.334], [5.884, 6.877, 11.612], [1.996, 1.337, 11.461], [5.989, 12.515, 11.41], [5.992, 1.35, 11.437], [2.008, 12.51, 11.456], [3.996, 4.905, 12.057], [4.021, 8.891, 11.934], [8.011, 9.013, 12.052], [7.988, 4.906, 12.212], [7.986, 11.39, 12.727], [4.025, 11.385, 12.734], [4.0, 2.364, 12.966], [7.982, 2.484, 13.034], [8.007, 7.053, 13.464], [3.959, 6.894, 13.537], [2.143, 9.024, 13.521], [5.855, 9.032, 13.577], [5.812, 4.69, 13.885], [2.177, 4.704, 13.901], [5.999, 13.825, 13.713], [1.986, 13.831, 13.722], [1.978, 11.395, 14.378], [5.978, 2.295, 14.661], [6.02, 11.425, 14.441], [2.004, 2.309, 14.636], [6.013, 6.913, 14.901], [1.972, 6.977, 15.024], [8.025, 9.778, 14.624], [8.014, 5.286, 15.024], [3.989, 0.799, 15.021], [3.989, 10.023, 14.939], [8.009, 0.782, 15.007], [3.988, 5.472, 15.545], [3.979, 3.096, 15.956], [3.983, 12.307, 15.673], [4.033, 7.804, 16.21], [8.014, 3.047, 15.938], [8.027, 12.234, 15.654], [7.969, 7.557, 16.278], [6.102, 5.226, 16.89], [6.011, 0.535, 16.562], [6.131, 9.809, 16.38], [1.871, 5.204, 16.906], [1.977, 0.578, 16.558], [1.865, 9.782, 16.364], [6.007, 2.859, 17.51], [6.007, 12.064, 17.286], [6.003, 7.603, 17.853], [1.975, 2.886, 17.603], [1.982, 12.059, 17.251], [1.98, 7.569, 17.766], [3.999, 6.055, 18.097], [3.991, 1.396, 17.865], [3.982, 10.496, 17.597], [7.995, 6.097, 18.355], [8.008, 1.398, 17.889], [8.021, 10.594, 17.789], [4.036, 3.708, 18.89], [3.952, 12.915, 18.529], [3.97, 8.279, 19.085], [7.959, 3.692, 18.928], [8.052, 12.938, 18.544], [8.029, 8.374, 19.094], [5.948, 5.889, 19.838], [5.991, 1.252, 19.452], [5.943, 10.411, 19.241], [2.033, 5.884, 19.816], [1.995, 1.217, 19.479], [2.042, 10.462, 19.26], [5.994, 3.553, 20.617], [5.996, 12.725, 19.964], [5.994, 8.219, 20.668], [1.989, 3.499, 20.44], [1.987, 12.761, 20.208], [1.985, 8.238, 20.657], [3.989, 6.74, 21.172], [3.992, 2.048, 20.802], [3.994, 11.269, 20.541], [8.006, 6.719, 21.103], [8.006, 2.046, 20.821], [8.005, 11.218, 20.49]]}, "structure_relaxed_in_r2scan": {"lattice_angstrom": [[8.027, 0.0, 0.0], [0.0, 13.902, 0.0], [4.048, -4.402, 36.293]], "species": ["Ti", "Ti", "Ti", "Ti", "Ti", "Ti", "Ti", "Ti", "Ti", "Ti", "Ti", "Ti", "Ni", "Ni", "Ni", "Ni", "Ni", "Ni", "Ni", "Ni", "Ni", "Ni", "Ni", "Ni", "Ge", "Ge", "Ti", "Ti", "Ti", "Ti", "Ge", "Ge", "Ge", "Ge", "Ge", "Ge", "Ti", "Ti", "Ti", "Ti", "Ge", "Ge", "Ge", "Ge", "Ge", "Ge", "Ge", "Ge", "Ge", "Ge", "Ge", "Ge", "Ge", "Ge", "Ge", "Ge", "Ge", "Ge", "Ge", "Ge", "Ge", "Ge", "Ge", "Ge", "Ge", "Ge", "Ge", "Ge", "Ge", "Ge", "Ge", "Ge", "Ge", "Ge", "Ge", "Ge", "Ge", "Ge", "Ge", "Ge", "Ge", "Ge", "Ge", "Ge", "Ge", "Ge", "Ge", "Ge", "Ge", "Ge", "Ge", "Ge", "Ge", "Ge", "Ge", "Ge", "Ge", "Ge", "Ge", "Ge", "Ge", "Ge", "Ge", "Ge", "Ge", "Ge", "Ge", "Ge", "Ge", "Ge", "Ge", "Ge", "Ge", "Ge", "Ge", "Ge", "Ge", "Ge", "Ge", "Ge", "Ge", "Ge", "Ge", "Ge", "Ge", "Ge", "Ge", "Ge", "Ge", "Ge", "Ge", "Ge", "Ge", "Ge", "Ge", "Ge", "Ti", "Ge", "Ge", "Ge", "Ge", "Ge", "Ge", "Ni", "Ni", "Ti", "Ge", "Ge", "Ge", "Ge", "Ni", "Ni", "Ni", "Ni", "Ti", "Ti", "Ti", "Ti", "Ti", "Ge", "Ti", "Ti", "Ti", "Ti", "Ti", "Ti", "Ni", "Ni", "Ni", "Ni", "Ni", "Ni", "Ni", "Ni", "Ni", "Ni", "Ni", "Ni", "Ti", "Ti", "Ti", "Ti", "Ti", "Ti", "Ti", "Ti", "Ti", "Ti", "Ti", "Ti", "Ni", "Ni", "Ni", "Ni", "Ni", "Ni", "Ni", "Ni", "Ni", "Ni", "Ni", "Ni", "Ti", "Ti", "Ti", "Ti", "Ti", "Ti", "Ti", "Ti", "Ti", "Ti", "Ti", "Ti", "Ni", "Ni", "Ni", "Ni", "Ni", "Ni", "Ni", "Ni", "Ni", "Ni", "Ni", "Ni"], "cartesian_positions_angstrom": [[3.92, 3.962, -14.884], [8.02, 3.968, -14.883], [8.013, 13.427, -14.493], [3.928, 13.417, -14.469], [7.958, 8.571, -14.476], [3.973, 8.604, -14.473], [1.965, 6.124, -13.99], [1.956, 1.688, -14.28], [5.969, 1.561, -14.15], [5.96, 6.151, -13.942], [5.962, 10.789, -13.652], [1.965, 10.845, -13.633], [5.975, 13.202, -13.177], [1.953, 13.42, -13.027], [5.972, 3.752, -13.078], [1.973, 8.345, -12.876], [5.962, 8.421, -12.9], [1.951, 3.76, -12.891], [3.943, 5.097, -12.75], [7.988, 11.827, -12.508], [-0.034, 5.108, -12.754], [3.961, 11.838, -12.443], [3.942, 2.309, -12.942], [7.988, 2.31, -12.898], [0.012, 9.542, -11.997], [3.928, 9.603, -11.879], [7.724, 0.192, -11.469], [4.23, 0.248, -11.442], [4.249, 7.132, -11.578], [7.66, 7.077, -11.535], [1.961, 5.75, -11.279], [5.994, 2.126, -11.255], [1.952, 1.697, -11.521], [5.883, 12.125, -11.059], [5.948, 5.24, -11.141], [2.149, 12.406, -10.984], [3.687, 3.661, -10.769], [0.244, 3.697, -10.751], [1.899, 8.426, -10.375], [0.092, 11.266, -10.065], [4.05, 7.054, -8.893], [3.978, 13.975, -8.801], [-0.071, 7.053, -8.853], [0.015, 0.099, -8.804], [6.009, 10.528, -8.679], [6.008, 3.408, -8.801], [2.122, 10.472, -8.679], [1.998, 3.476, -8.631], [6.002, 8.18, -7.819], [4.008, 4.756, -7.87], [-0.01, 4.749, -7.861], [4.05, 11.709, -7.777], [5.997, 1.11, -7.78], [2.016, 8.054, -7.761], [2.013, 1.161, -7.764], [8.081, 11.734, -7.656], [6.02, 8.11, -5.325], [2.007, 8.11, -5.325], [8.027, 11.585, -5.325], [6.02, 1.158, -5.325], [4.013, 11.585, -5.325], [2.007, 1.158, -5.325], [8.027, 4.634, -5.325], [4.013, 4.634, -5.325], [0.0, 9.268, -4.506], [4.013, 9.268, -4.506], [2.007, 12.744, -4.506], [0.0, 2.317, -4.506], [6.02, 12.744, -4.506], [4.013, 2.317, -4.506], [2.007, 5.793, -4.506], [6.02, 5.793, -4.506], [8.027, 9.268, -2.048], [4.013, 9.268, -2.048], [2.007, 12.744, -2.048], [8.027, 2.317, -2.048], [6.02, 12.744, -2.048], [4.013, 2.317, -2.048], [2.007, 5.793, -2.048], [6.02, 5.793, -2.048], [2.007, 10.427, -1.229], [6.02, 10.427, -1.229], [4.013, 13.902, -1.229], [2.007, 3.476, -1.229], [0.0, 13.902, -1.229], [6.02, 3.476, -1.229], [4.013, 6.951, -1.229], [0.0, 6.951, -1.229], [2.007, 10.427, 1.229], [6.02, 10.427, 1.229], [4.013, 13.902, 1.229], [2.007, 3.476, 1.229], [8.027, 13.902, 1.229], [6.02, 3.476, 1.229], [4.013, 6.951, 1.229], [8.027, 6.951, 1.229], [4.013, 11.585, 2.048], [0.0, 11.585, 2.048], [6.02, 1.158, 2.048], [4.013, 4.634, 2.048], [2.007, 1.158, 2.048], [0.0, 4.634, 2.048], [6.02, 8.11, 2.048], [2.007, 8.11, 2.048], [4.013, 11.585, 4.506], [8.027, 11.585, 4.506], [6.02, 1.158, 4.506], [4.013, 4.634, 4.506], [2.007, 1.158, 4.506], [8.027, 4.634, 4.506], [6.02, 8.11, 4.506], [2.007, 8.11, 4.506], [6.02, 12.744, 5.325], [2.007, 12.744, 5.325], [0.0, 2.317, 5.325], [6.02, 5.793, 5.325], [4.013, 2.317, 5.325], [2.007, 5.793, 5.325], [0.0, 9.268, 5.325], [4.013, 9.268, 5.325], [1.975, 5.808, 7.708], [0.012, 2.272, 7.767], [4.006, 9.303, 7.741], [-0.006, 9.3, 7.755], [6.013, 5.811, 7.79], [4.013, 2.256, 7.867], [6.001, 12.802, 7.865], [2.037, 12.791, 7.86], [3.969, 6.99, 8.476], [0.009, 6.99, 8.557], [6.006, 10.42, 8.597], [5.965, 3.542, 8.693], [2.006, 10.412, 8.603], [2.059, 3.567, 8.656], [4.015, 13.897, 8.938], [8.041, 13.826, 8.91], [8.003, 2.474, 10.251], [3.244, 6.924, 10.822], [0.641, 6.994, 10.925], [6.049, 9.971, 11.038], [1.993, 10.03, 11.055], [6.036, 4.056, 11.235], [1.978, 3.991, 11.224], [3.994, 13.888, 11.348], [8.03, 13.874, 11.315], [5.881, 6.95, 11.655], [1.991, 1.436, 11.663], [6.003, 12.48, 11.591], [5.981, 1.319, 11.355], [2.009, 12.565, 11.438], [3.992, 4.955, 12.012], [4.026, 8.917, 11.9], [8.018, 9.043, 12.078], [8.006, 4.977, 12.186], [8.09, 11.421, 12.773], [3.942, 11.423, 12.752], [4.138, 2.452, 12.967], [7.841, 2.567, 13.024], [8.064, 7.09, 13.44], [3.957, 6.912, 13.518], [2.192, 9.087, 13.568], [5.85, 9.089, 13.608], [5.834, 4.734, 13.845], [2.148, 4.72, 13.835], [6.023, 13.953, 13.726], [1.976, 13.777, 13.763], [1.986, 11.416, 14.485], [5.976, 2.395, 14.798], [6.028, 11.482, 14.369], [2.013, 2.282, 14.381], [6.036, 6.922, 14.814], [1.984, 7.009, 15.004], [8.021, 9.82, 14.634], [8.034, 5.335, 15.05], [4.003, 0.816, 14.996], [4.016, 10.059, 14.982], [8.007, 0.802, 15.008], [3.992, 5.454, 15.461], [3.886, 3.096, 15.96], [4.025, 12.329, 15.712], [4.093, 7.803, 16.2], [8.114, 3.053, 15.918], [8.0, 12.259, 15.69], [7.931, 7.593, 16.252], [6.094, 5.183, 16.816], [6.009, 0.545, 16.552], [6.144, 9.848, 16.367], [1.885, 5.209, 16.842], [1.992, 0.603, 16.526], [1.867, 9.745, 16.387], [6.011, 2.843, 17.492], [6.006, 12.083, 17.344], [5.999, 7.583, 17.856], [1.98, 2.904, 17.68], [1.994, 12.065, 17.211], [2.003, 7.515, 17.694], [4.014, 5.992, 18.035], [3.979, 1.356, 17.86], [3.992, 10.495, 17.589], [7.995, 6.046, 18.268], [8.028, 1.361, 17.86], [8.025, 10.585, 17.787], [4.04, 3.667, 18.874], [3.935, 12.877, 18.562], [3.95, 8.234, 19.044], [7.965, 3.655, 18.903], [8.078, 12.902, 18.572], [8.057, 8.326, 19.053], [5.957, 5.823, 19.743], [6.003, 1.167, 19.415], [5.945, 10.346, 19.235], [2.035, 5.801, 19.746], [1.992, 1.147, 19.46], [2.044, 10.416, 19.247], [5.998, 3.461, 20.546], [6.005, 12.673, 20.009], [6.006, 8.124, 20.612], [1.995, 3.44, 20.472], [1.989, 12.698, 20.237], [1.987, 8.135, 20.621], [3.996, 6.63, 21.11], [4.002, 1.932, 20.761], [3.993, 11.188, 20.525], [8.01, 6.611, 21.048], [8.005, 1.941, 20.775], [8.013, 11.15, 20.482]]}}, {"contact_face": "(100)", "contact_strains_percent": [1.0, -5.6], "area_angstrom2": 111.6, "formula": "Ge113Ni56Ti55", "electron_barrier_eV": 0.41, "hole_barrier_eV": 0.24, "interface_energy_J_per_m2": 0.15, "rough_electron_barriers_at_the_semiconductors_upper_and_lower_faces_from_the_field_in_its_middle_eV": [0.29, 0.53], "depth_of_the_deepest_atom_whose_bonding_differs_from_the_bulks_angstrom": 4.2, "k_mesh": [4, 2, 1], "largest_force_eV_per_angstrom": 0.06, "relaxation_settled": true, "thickest_mixed_layer_angstrom": 2.3, "contact_atoms": 111, "contact_atoms_over_3.6_angstrom_from_the_semiconductors": 52, "structure_from_the_learned_potential": {"lattice_angstrom": [[8.027, 0.0, 0.0], [0.0, 13.902, 0.0], [1.889, 3.352, 35.781]], "species": ["Ni", "Ni", "Ni", "Ni", "Ni", "Ni", "Ni", "Ni", "Ni", "Ni", "Ni", "Ni", "Ti", "Ti", "Ti", "Ti", "Ti", "Ti", "Ge", "Ge", "Ti", "Ti", "Ti", "Ti", "Ni", "Ge", "Ge", "Ni", "Ni", "Ni", "Ni", "Ni", "Ni", "Ge", "Ge", "Ge", "Ti", "Ge", "Ti", "Ge", "Ge", "Ge", "Ge", "Ge", "Ge", "Ge", "Ge", "Ge", "Ge", "Ge", "Ge", "Ge", "Ge", "Ge", "Ge", "Ge", "Ge", "Ge", "Ge", "Ge", "Ge", "Ge", "Ge", "Ge", "Ge", "Ge", "Ge", "Ge", "Ge", "Ge", "Ge", "Ge", "Ge", "Ge", "Ge", "Ge", "Ge", "Ge", "Ge", "Ge", "Ge", "Ge", "Ge", "Ge", "Ge", "Ge", "Ge", "Ge", "Ge", "Ge", "Ge", "Ge", "Ge", "Ge", "Ge", "Ge", "Ge", "Ge", "Ge", "Ge", "Ge", "Ge", "Ge", "Ge", "Ge", "Ge", "Ge", "Ge", "Ge", "Ge", "Ge", "Ge", "Ge", "Ge", "Ge", "Ge", "Ge", "Ge", "Ge", "Ge", "Ge", "Ge", "Ge", "Ge", "Ge", "Ge", "Ge", "Ge", "Ge", "Ge", "Ge", "Ge", "Ge", "Ge", "Ge", "Ge", "Ti", "Ti", "Ti", "Ti", "Ti", "Ge", "Ge", "Ge", "Ge", "Ni", "Ge", "Ge", "Ti", "Ti", "Ni", "Ni", "Ge", "Ge", "Ni", "Ni", "Ni", "Ni", "Ni", "Ni", "Ni", "Ni", "Ni", "Ni", "Ti", "Ti", "Ti", "Ti", "Ti", "Ti", "Ti", "Ti", "Ti", "Ti", "Ti", "Ti", "Ni", "Ni", "Ni", "Ni", "Ni", "Ni", "Ni", "Ni", "Ni", "Ni", "Ni", "Ni", "Ti", "Ti", "Ti", "Ti", "Ti", "Ti", "Ti", "Ti", "Ti", "Ti", "Ti", "Ti", "Ni", "Ni", "Ni", "Ni", "Ni", "Ni", "Ni", "Ni", "Ni", "Ni", "Ni", "Ni", "Ti", "Ti", "Ti", "Ti", "Ti", "Ti", "Ti", "Ti", "Ti", "Ti", "Ti", "Ti"], "cartesian_positions_angstrom": [[6.128, 9.651, -14.794], [2.097, 9.662, -14.735], [6.128, 0.452, -14.402], [2.13, 5.141, -14.37], [2.13, 0.39, -14.273], [6.11, 5.161, -14.496], [0.115, 1.912, -14.071], [0.098, 11.173, -14.345], [4.117, 11.144, -14.407], [4.12, 6.721, -14.19], [0.106, 6.596, -13.925], [4.139, 1.756, -13.509], [4.172, 13.191, -13.175], [0.044, 13.251, -13.157], [4.161, 4.348, -13.191], [0.063, 4.253, -13.215], [0.097, 8.993, -13.261], [4.09, 9.04, -13.221], [6.11, 11.057, -12.853], [2.101, 11.111, -12.798], [1.898, 1.779, -12.225], [6.428, 1.747, -12.22], [6.052, 6.748, -12.383], [2.175, 6.746, -12.364], [2.105, 13.12, -11.685], [4.152, 2.704, -11.146], [6.102, 13.069, -11.198], [2.062, 9.385, -11.204], [6.093, 9.36, -11.218], [6.02, 4.208, -11.103], [2.261, 4.24, -11.16], [0.101, 5.794, -11.239], [4.14, 0.429, -11.067], [0.139, 3.368, -10.816], [4.141, 5.623, -10.832], [0.068, 8.108, -10.836], [0.024, 11.069, -10.809], [0.279, 0.266, -10.702], [4.078, 11.332, -10.702], [4.079, 8.221, -10.772], [2.016, 10.312, -8.917], [6.06, 10.291, -8.92], [6.016, 3.518, -8.757], [1.975, 3.524, -8.765], [3.926, 13.929, -8.805], [0.019, 6.907, -8.638], [4.032, 7.03, -8.491], [7.995, 13.958, -8.334], [0.012, 11.542, -7.875], [4.02, 11.575, -7.915], [4.003, 4.632, -7.789], [5.904, 1.199, -7.788], [8.013, 4.601, -7.763], [2.027, 1.222, -7.763], [1.972, 8.12, -7.749], [6.086, 8.11, -7.744], [6.02, 8.11, -5.325], [2.007, 8.11, -5.325], [8.027, 11.585, -5.325], [6.02, 1.158, -5.325], [4.013, 11.585, -5.325], [2.007, 1.158, -5.325], [8.027, 4.634, -5.325], [4.013, 4.634, -5.325], [0.0, 9.268, -4.506], [4.013, 9.268, -4.506], [2.007, 12.744, -4.506], [0.0, 2.317, -4.506], [6.02, 12.744, -4.506], [4.013, 2.317, -4.506], [2.007, 5.793, -4.506], [6.02, 5.793, -4.506], [8.027, 9.268, -2.048], [4.013, 9.268, -2.048], [2.007, 12.744, -2.048], [8.027, 2.317, -2.048], [6.02, 12.744, -2.048], [4.013, 2.317, -2.048], [2.007, 5.793, -2.048], [6.02, 5.793, -2.048], [2.007, 10.427, -1.229], [6.02, 10.427, -1.229], [4.013, 13.902, -1.229], [2.007, 3.476, -1.229], [0.0, 13.902, -1.229], [6.02, 3.476, -1.229], [4.013, 6.951, -1.229], [0.0, 6.951, -1.229], [2.007, 10.427, 1.229], [6.02, 10.427, 1.229], [4.013, 13.902, 1.229], [2.007, 3.476, 1.229], [8.027, 13.902, 1.229], [6.02, 3.476, 1.229], [4.013, 6.951, 1.229], [8.027, 6.951, 1.229], [4.013, 11.585, 2.048], [0.0, 11.585, 2.048], [6.02, 1.158, 2.048], [4.013, 4.634, 2.048], [2.007, 1.158, 2.048], [0.0, 4.634, 2.048], [6.02, 8.11, 2.048], [2.007, 8.11, 2.048], [4.013, 11.585, 4.506], [8.027, 11.585, 4.506], [6.02, 1.158, 4.506], [4.013, 4.634, 4.506], [2.007, 1.158, 4.506], [8.027, 4.634, 4.506], [6.02, 8.11, 4.506], [2.007, 8.11, 4.506], [6.02, 12.744, 5.325], [2.007, 12.744, 5.325], [0.0, 2.317, 5.325], [6.02, 5.793, 5.325], [4.013, 2.317, 5.325], [2.007, 5.793, 5.325], [0.0, 9.268, 5.325], [4.013, 9.268, 5.325], [4.009, 9.277, 7.71], [-0.003, 9.23, 7.758], [2.016, 12.839, 7.776], [6.0, 12.837, 7.776], [1.95, 5.804, 7.799], [6.071, 5.804, 7.799], [-0.005, 2.201, 7.818], [4.014, 2.234, 7.869], [1.951, 10.5, 8.545], [6.066, 10.499, 8.55], [2.016, 3.5, 8.739], [6.005, 3.504, 8.752], [8.021, 7.018, 8.836], [4.01, 6.855, 8.696], [4.008, 13.828, 8.87], [-0.006, 13.755, 8.876], [4.008, 9.045, 10.213], [0.015, 2.344, 10.436], [4.004, 2.589, 10.78], [6.279, 7.377, 11.018], [1.716, 7.372, 11.02], [1.835, 10.24, 11.0], [6.159, 10.274, 11.016], [2.067, 4.587, 11.178], [5.935, 4.586, 11.188], [3.996, 6.164, 10.925], [6.0, 0.784, 11.169], [2.017, 0.73, 11.173], [4.051, 12.851, 11.437], [7.973, 12.824, 11.48], [3.994, 10.517, 12.243], [-0.009, 3.934, 12.34], [-0.017, 6.272, 12.546], [3.992, 8.002, 12.489], [4.002, 4.418, 12.781], [-0.008, 10.289, 12.477], [-0.008, 1.218, 12.613], [4.005, 1.039, 12.702], [5.926, 2.689, 12.784], [2.08, 2.685, 12.748], [1.978, 11.931, 12.705], [6.024, 11.883, 12.813], [1.988, 7.199, 13.52], [5.992, 7.166, 13.513], [2.107, 9.651, 13.75], [5.891, 9.61, 13.755], [1.808, 4.867, 14.107], [6.196, 4.851, 14.121], [6.044, 0.274, 13.844], [1.961, 0.3, 13.848], [0.022, 12.042, 14.37], [3.972, 12.072, 14.395], [0.008, 2.712, 14.596], [3.984, 2.742, 14.534], [-0.024, 7.427, 14.89], [3.998, 7.35, 14.975], [-0.02, 9.806, 15.242], [-0.011, 4.89, 15.925], [-0.01, 0.435, 15.46], [4.006, 9.766, 15.511], [3.994, 4.983, 15.559], [3.999, 0.43, 15.399], [1.977, 6.464, 16.093], [1.999, 1.932, 15.882], [1.997, 11.23, 15.754], [6.018, 6.468, 16.118], [6.002, 1.948, 15.816], [6.002, 11.284, 15.648], [1.935, 8.894, 16.703], [2.082, 4.214, 17.029], [1.995, 13.52, 16.715], [6.06, 8.902, 16.71], [5.911, 4.199, 17.007], [6.006, 13.563, 16.724], [0.03, 6.689, 17.728], [-0.024, 2.14, 17.432], [-0.057, 11.35, 17.331], [3.957, 6.656, 17.72], [4.01, 2.062, 17.428], [4.048, 11.392, 17.361], [0.002, 9.058, 18.407], [-0.018, 4.37, 18.618], [-0.023, 13.702, 18.295], [3.986, 9.072, 18.247], [4.013, 4.325, 18.71], [4.01, 13.711, 18.337], [2.014, 5.876, 19.073], [1.988, 1.306, 18.676], [1.995, 10.578, 18.56], [5.994, 5.915, 18.858], [6.009, 1.319, 18.728], [6.005, 10.507, 18.702], [2.043, 8.268, 19.721], [1.99, 3.561, 19.885], [2.0, 12.834, 19.504], [5.956, 8.294, 19.693], [6.017, 3.64, 19.925], [5.997, 12.775, 19.526], [-0.154, 6.1, 20.634], [-0.013, 1.478, 20.267], [0.075, 10.706, 20.333], [4.16, 6.068, 20.664], [3.997, 1.49, 20.302], [3.915, 10.68, 20.333]]}, "structure_relaxed_in_r2scan": {"lattice_angstrom": [[8.027, 0.0, 0.0], [0.0, 13.902, 0.0], [1.889, 3.516, 35.737]], "species": ["Ni", "Ni", "Ni", "Ni", "Ni", "Ni", "Ni", "Ni", "Ni", "Ni", "Ni", "Ni", "Ti", "Ti", "Ti", "Ti", "Ti", "Ti", "Ge", "Ge", "Ti", "Ti", "Ti", "Ti", "Ni", "Ge", "Ge", "Ni", "Ni", "Ni", "Ni", "Ni", "Ni", "Ge", "Ge", "Ge", "Ti", "Ge", "Ti", "Ge", "Ge", "Ge", "Ge", "Ge", "Ge", "Ge", "Ge", "Ge", "Ge", "Ge", "Ge", "Ge", "Ge", "Ge", "Ge", "Ge", "Ge", "Ge", "Ge", "Ge", "Ge", "Ge", "Ge", "Ge", "Ge", "Ge", "Ge", "Ge", "Ge", "Ge", "Ge", "Ge", "Ge", "Ge", "Ge", "Ge", "Ge", "Ge", "Ge", "Ge", "Ge", "Ge", "Ge", "Ge", "Ge", "Ge", "Ge", "Ge", "Ge", "Ge", "Ge", "Ge", "Ge", "Ge", "Ge", "Ge", "Ge", "Ge", "Ge", "Ge", "Ge", "Ge", "Ge", "Ge", "Ge", "Ge", "Ge", "Ge", "Ge", "Ge", "Ge", "Ge", "Ge", "Ge", "Ge", "Ge", "Ge", "Ge", "Ge", "Ge", "Ge", "Ge", "Ge", "Ge", "Ge", "Ge", "Ge", "Ge", "Ge", "Ge", "Ge", "Ge", "Ge", "Ge", "Ge", "Ge", "Ti", "Ti", "Ti", "Ti", "Ti", "Ge", "Ge", "Ge", "Ge", "Ni", "Ge", "Ge", "Ti", "Ti", "Ni", "Ni", "Ge", "Ge", "Ni", "Ni", "Ni", "Ni", "Ni", "Ni", "Ni", "Ni", "Ni", "Ni", "Ti", "Ti", "Ti", "Ti", "Ti", "Ti", "Ti", "Ti", "Ti", "Ti", "Ti", "Ti", "Ni", "Ni", "Ni", "Ni", "Ni", "Ni", "Ni", "Ni", "Ni", "Ni", "Ni", "Ni", "Ti", "Ti", "Ti", "Ti", "Ti", "Ti", "Ti", "Ti", "Ti", "Ti", "Ti", "Ti", "Ni", "Ni", "Ni", "Ni", "Ni", "Ni", "Ni", "Ni", "Ni", "Ni", "Ni", "Ni", "Ti", "Ti", "Ti", "Ti", "Ti", "Ti", "Ti", "Ti", "Ti", "Ti", "Ti", "Ti"], "cartesian_positions_angstrom": [[6.134, 9.604, -14.712], [2.093, 9.606, -14.651], [6.123, 0.394, -14.443], [2.117, 5.072, -14.35], [2.138, 0.348, -14.301], [6.122, 5.108, -14.512], [0.106, 1.868, -14.126], [0.1, 11.154, -14.33], [4.118, 11.111, -14.356], [4.119, 6.67, -14.221], [0.11, 6.578, -13.876], [4.128, 1.754, -13.57], [4.174, 13.198, -13.189], [0.055, 13.261, -13.176], [4.197, 4.338, -13.16], [0.03, 4.232, -13.222], [0.095, 9.008, -13.176], [4.098, 8.985, -13.199], [6.102, 11.059, -12.821], [2.098, 11.113, -12.77], [1.876, 1.818, -12.311], [6.425, 1.753, -12.278], [6.033, 6.747, -12.391], [2.182, 6.756, -12.361], [2.095, 13.124, -11.649], [4.147, 2.662, -11.193], [6.11, 13.097, -11.207], [2.045, 9.413, -11.133], [6.108, 9.378, -11.164], [5.999, 4.179, -11.091], [2.274, 4.22, -11.17], [0.098, 5.76, -11.273], [4.145, 0.418, -11.068], [0.136, 3.343, -10.833], [4.138, 5.632, -10.841], [0.068, 8.077, -10.821], [0.003, 11.132, -10.802], [0.294, 0.334, -10.738], [4.093, 11.328, -10.764], [4.077, 8.25, -10.744], [2.031, 10.314, -8.893], [6.045, 10.315, -8.909], [6.033, 3.526, -8.762], [1.972, 3.539, -8.78], [3.916, 13.921, -8.813], [0.016, 6.902, -8.617], [4.031, 7.018, -8.494], [7.992, 13.948, -8.375], [0.016, 11.536, -7.869], [4.017, 11.582, -7.901], [4.011, 4.615, -7.783], [5.899, 1.194, -7.804], [8.016, 4.596, -7.75], [2.026, 1.225, -7.773], [1.968, 8.117, -7.744], [6.088, 8.121, -7.746], [6.02, 8.11, -5.325], [2.007, 8.11, -5.325], [8.027, 11.585, -5.325], [6.02, 1.158, -5.325], [4.013, 11.585, -5.325], [2.007, 1.158, -5.325], [8.027, 4.634, -5.325], [4.013, 4.634, -5.325], [0.0, 9.268, -4.506], [4.013, 9.268, -4.506], [2.007, 12.744, -4.506], [0.0, 2.317, -4.506], [6.02, 12.744, -4.506], [4.013, 2.317, -4.506], [2.007, 5.793, -4.506], [6.02, 5.793, -4.506], [8.027, 9.268, -2.048], [4.013, 9.268, -2.048], [2.007, 12.744, -2.048], [8.027, 2.317, -2.048], [6.02, 12.744, -2.048], [4.013, 2.317, -2.048], [2.007, 5.793, -2.048], [6.02, 5.793, -2.048], [2.007, 10.427, -1.229], [6.02, 10.427, -1.229], [4.013, 13.902, -1.229], [2.007, 3.476, -1.229], [0.0, 13.902, -1.229], [6.02, 3.476, -1.229], [4.013, 6.951, -1.229], [0.0, 6.951, -1.229], [2.007, 10.427, 1.229], [6.02, 10.427, 1.229], [4.013, 13.902, 1.229], [2.007, 3.476, 1.229], [8.027, 13.902, 1.229], [6.02, 3.476, 1.229], [4.013, 6.951, 1.229], [8.027, 6.951, 1.229], [4.013, 11.585, 2.048], [0.0, 11.585, 2.048], [6.02, 1.158, 2.048], [4.013, 4.634, 2.048], [2.007, 1.158, 2.048], [0.0, 4.634, 2.048], [6.02, 8.11, 2.048], [2.007, 8.11, 2.048], [4.013, 11.585, 4.506], [8.027, 11.585, 4.506], [6.02, 1.158, 4.506], [4.013, 4.634, 4.506], [2.007, 1.158, 4.506], [8.027, 4.634, 4.506], [6.02, 8.11, 4.506], [2.007, 8.11, 4.506], [6.02, 12.744, 5.325], [2.007, 12.744, 5.325], [0.0, 2.317, 5.325], [6.02, 5.793, 5.325], [4.013, 2.317, 5.325], [2.007, 5.793, 5.325], [0.0, 9.268, 5.325], [4.013, 9.268, 5.325], [4.012, 9.268, 7.691], [-0.007, 9.227, 7.748], [2.025, 12.829, 7.786], [6.002, 12.844, 7.781], [1.973, 5.804, 7.801], [6.063, 5.789, 7.806], [-0.006, 2.203, 7.839], [4.025, 2.227, 7.852], [1.957, 10.485, 8.536], [6.065, 10.503, 8.557], [2.023, 3.496, 8.734], [6.014, 3.49, 8.782], [8.027, 7.002, 8.807], [4.023, 6.85, 8.748], [4.012, 13.823, 8.908], [0.003, 13.759, 8.886], [4.006, 9.083, 10.185], [0.08, 2.302, 10.535], [3.981, 2.468, 10.722], [6.252, 7.391, 10.992], [1.728, 7.351, 11.017], [1.78, 10.149, 10.99], [6.19, 10.232, 11.026], [2.118, 4.51, 11.168], [5.912, 4.474, 11.217], [4.046, 6.15, 10.99], [6.026, 0.814, 11.239], [2.016, 0.583, 11.26], [4.166, 12.835, 11.49], [7.881, 12.796, 11.48], [3.979, 10.509, 12.218], [0.005, 3.96, 12.346], [-0.04, 6.289, 12.505], [3.955, 8.023, 12.475], [4.008, 4.29, 12.736], [-0.006, 10.176, 12.52], [0.011, 1.114, 12.676], [4.003, 1.0, 12.737], [5.961, 2.627, 12.893], [2.063, 2.623, 12.712], [1.978, 11.983, 12.504], [6.024, 11.783, 12.869], [1.925, 7.25, 13.509], [5.954, 7.114, 13.452], [2.146, 9.719, 13.795], [5.84, 9.55, 13.822], [1.837, 4.884, 14.052], [6.18, 4.79, 14.114], [6.052, 0.16, 13.896], [1.964, 0.25, 13.941], [0.09, 11.986, 14.329], [3.925, 12.029, 14.417], [0.084, 2.703, 14.577], [3.909, 2.726, 14.56], [-0.067, 7.425, 14.864], [3.971, 7.364, 14.943], [-0.039, 9.806, 15.268], [-0.014, 4.916, 15.9], [-0.013, 0.392, 15.484], [4.014, 9.743, 15.595], [3.98, 4.987, 15.556], [4.003, 0.399, 15.403], [1.949, 6.502, 16.065], [1.993, 1.869, 15.962], [1.998, 11.19, 15.863], [6.005, 6.503, 16.063], [6.01, 1.974, 15.669], [5.998, 11.313, 15.591], [1.897, 8.909, 16.741], [2.06, 4.211, 16.967], [2.007, 13.497, 16.776], [6.073, 8.939, 16.756], [5.923, 4.224, 16.954], [5.998, 13.616, 16.761], [0.016, 6.733, 17.677], [-0.08, 2.154, 17.402], [-0.108, 11.397, 17.338], [3.947, 6.744, 17.661], [4.063, 2.091, 17.408], [4.104, 11.429, 17.378], [0.005, 9.1, 18.459], [-0.026, 4.422, 18.577], [-0.035, 13.735, 18.328], [3.974, 9.143, 18.281], [4.008, 4.408, 18.58], [4.02, 13.734, 18.367], [2.007, 5.945, 18.971], [1.994, 1.354, 18.689], [1.988, 10.671, 18.519], [5.987, 5.988, 18.771], [6.006, 1.343, 18.788], [6.008, 10.544, 18.79], [2.052, 8.344, 19.707], [2.015, 3.656, 19.817], [1.998, 12.893, 19.543], [5.942, 8.347, 19.704], [5.987, 3.715, 19.853], [6.001, 12.831, 19.573], [-0.169, 6.186, 20.556], [-0.004, 1.6, 20.231], [0.098, 10.831, 20.32], [4.159, 6.16, 20.571], [3.991, 1.582, 20.264], [3.898, 10.797, 20.34]]}}], "notes_on_the_results": {"notes": ["at electron barriers under 0.28 eV the Fermi level is inside r²SCAN's own conduction band, whose electrons may hold the barrier up", "at hole barriers under 0.02 eV the Fermi level is inside r²SCAN's own valence band, whose holes may hold the barrier up", "in all of its cells the two crystals have mixed, so the interface isn't abrupt: the barrier there is that of the mixed layer found, and not of the contact's own crystal and face, and the interface energy includes the heat of that reaction, as far as this thin cell and short search let it go", "the search could add or remove atoms at the chemical potentials given, as if from a reservoir, and the interface energy includes what that gained; had the two crystals been their only source, with pure elements left over, the same cells would give 0.15 J/m², or less if those elements reacted in turn"]}, "run_times": ["structure search with the learned potential PET-MAD, 8 runs (221 to 269 atoms): 980 to 1,822 s each on 16 vCPUs (AMD EPYC).", "r²SCAN relaxation in our DFT code, 3 runs (221 to 226 atoms): 296 to 486 s each on 60 vCPUs (AMD EPYC).", "r²SCAN single point in our DFT code (221 atoms): 654 s on 60 vCPUs (AMD EPYC).", "r²SCAN single point in our DFT code, 2 runs (224 to 226 atoms): 204 to 454 s each on 60 vCPUs (AMD EPYC, Intel Xeon)."]}